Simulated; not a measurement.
{"formula": "AgGaS2", "space_group": "I-42d", "property": "the elastic constants, and the bulk, shear and Young's moduli", "method": {"name": "small strains, starting from the crystal as relaxed in r²SCAN", "program": "our DFT code", "run_in": "r²SCAN", "as_run": ["Our DFT code strained the relaxed crystal, in r²SCAN."], "in_general": "The cell is strained slightly along each independent direction, its atoms are relaxed, and the elastic constants are read from the stresses, in the ground state's own method and magnetic order. The moduli are Hill's means for a dense polycrystal at 0 K. They say how a perfect crystal gives at first, and nothing of when it yields or breaks. Our DFT code, VASP or ABINIT gives the forces and stresses, and our own scripts fit the constants to them. Outside our DFT code they also relax the atoms, and they correct VASP's stress for its cutoff."}, "notes": ["Our DFT code strained the relaxed crystal, in r²SCAN."], "values": {"bulk_modulus_in_GPa": 68, "shear_modulus_in_GPa": 20, "Young's_modulus_in_GPa": 55}, "structure": {"cell": {"a": 5.758, "c": 10.384}, "sites": [["Ag", "4a", 0, 0, 0], ["Ga", "4b", 0, 0, 0.5], ["S", "8d", 0.2894, 0.25, 0.125]], "relaxed_in": "r²SCAN", "starting_structure": "a measured one from the Crystallography Open Database"}, "notes_on_the_results": {"notes": ["Elastic constants in GPa (atoms relaxed under strains of about 1%, x along a and y in the plane of a and b): C₁₁ = 90.2, C₁₂ = 60.0, C₁₃ = 59.5, C₃₃ = 79.2, C₄₄ = 24.0, C₆₆ = 33.0.", "A polycrystal, by Hill's mean: bulk modulus 68.4 GPa, shear modulus 20.2 GPa, Young's modulus 55.2 GPa, Poisson's ratio 0.37."]}, "run_times": {"this_calculation": ["Our DFT code, r²SCAN relaxation in a fixed cell for the elastic constants, 2 runs (8 atoms, 5×5×5 k-mesh): 66 s (6 steps) and 94 s (7 steps) on 16 vCPUs (Intel Xeon).", "Our DFT code, r²SCAN relaxation in a fixed cell for the elastic constants, 3 runs (8 atoms, 5×5×5 k-mesh): from 37 s (2 steps) to 2.0 min (6 steps) on 4 vCPUs (Intel Xeon), summing to 4.6 min.", "Together these used 61 vCPU-minutes."]}}